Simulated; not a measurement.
{"formula": "MgNiAl2", "space_group": "Pnma", "property": "orbital make-up of the electronic states", "method": {"name": "r²SCAN, with Löwdin's projections of the states", "program": "our DFT code", "known_error": "In our tests on 61 crystals, our DFT code and VASP agreed within 0.05 eV on a centre and 1 point on a share nine times in ten, but another choice of orbitals often changes a share by 10 to 60% of itself, and typically moves a centre by 0.1 eV, or by 0.3 for an early metal's d and 0.7 for a metal's p."}, "notes": ["Our DFT code projects the states on free atoms' orbitals, made orthogonal by Löwdin's method, and our own script averages over energy, so counts and shares are approximate.", "A shell's centre is the mean energy of the middle 80% of its filled states, over all its element's atoms, and its marks are the means around their 10% and 90% points. Its count includes its share of the bonds, so a formally empty shell has one too.", "Energies are from the Fermi level, and states are counted down to −12 eV, or −17 for Al 3p. A shell may have gaps between its marks, so its centre is a mean and needn't be a level. Weight in a distant band can pull a mark far out, and the centre too.", "Densities of states are of both spins, and are converged to about 5%, except beside narrow peaks and in dips. Those at the Fermi level are averaged over about 0.1 eV, so beside a steep edge they take in its tail.", "The rest of the states lies in shells that aren't named, such as most elements' outer s, or in no orbital, as between the atoms. Most metals' empty p shells aren't projected on, so their neighbours' counts and shares take in part of that weight."], "structure": {"cell": {"a": 14.057, "b": 7.129, "c": 4.937}, "sites": [["Mg", "4c", 0.1077, 0.25, 0.2466], ["Mg", "4c", 0.3639, 0.25, 0.5469], ["Ni", "4c", 0.1885, 0.25, 0.7622], ["Ni", "4c", 0.4308, 0.25, 0.0411], ["Al", "8d", 0.0389, 0.0588, 0.7406], ["Al", "8d", 0.2111, 0.5571, 0.5515]], "relaxed_in": "r²SCAN", "starting_structure": "a calculated one from the Alexandria database"}, "values": {"filled_shells": {"Ni 3d": {"electrons_per_atom": 9.0, "centre_eV": -2.36, "lower_mark_eV": -3.5, "upper_mark_eV": -1.4}, "Al 3p": {"electrons_per_atom": 2.6, "centre_eV": -3.56, "lower_mark_eV": -7.3, "upper_mark_eV": -0.7}}, "states_at_the_fermi_level_per_eV_per_atom": 0.22, "mean_states_per_eV_per_atom_in_ranges_from_the_fermi_level": {"−1.5 to 0 eV": 0.42, "−0.3 to 0 eV": 0.28, "0 to 0.3 eV": 0.24, "0 to 1.5 eV": 0.28}, "shares_at_the_fermi_level_percent": {"Al 3p": 50, "Ni 3d": 25, "the rest": 26}, "states_at_the_fermi_level_per_eV_per_atom_of_its_element": {"Ni 3d": 0.22, "Al 3p": 0.22}}, "ground_state": {"method": "r²SCAN", "program": "our DFT code", "energy_above_hull_meV_per_atom": 22, "magnetic_order": "none"}, "notes_on_the_results": {"notes": ["Within 1.5 eV of the Fermi level the density of states, per eV and atom and averaged over about 0.1 eV, is highest (0.59) at −1.15 eV. Within 1.5 eV of the Fermi level it is lowest (0.18) at +0.05 eV."]}, "run_times": {"this_property": ["Our DFT code, r²SCAN single point with density of states (32 atoms, 105 k-points, 585-point k-mesh for the density of states): 54 s on 16 vCPUs (AMD EPYC)."]}}